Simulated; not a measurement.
{"formula": "Pd7Pt2Ga2", "space_group": "Imm2", "property": "electric field gradients and quadrupole couplings", "method": {"name": "r²SCAN", "program": "our DFT code", "known_error": "These runs use's own PAW data, which differ from the ground state's."}, "notes": ["The gradients are for atoms at rest. Vzz is the tensor's principal value of largest size. A coupling is the size of eQVzz/h, for the isotope's tabulated quadrupole moment Q (Stone, IAEA, INDC(NDS)-0833, 2021). A site's number counts its element's sites in the structure's order.", "Spin–orbit coupling is left out, which can move the gradients at and beside Pt. In our tests it moved some heavy elements' by next to nothing, and Bi's in Bi₂Se₃ by over half."], "caution": "Some of these results are doubtful; see the notes after them.", "structure": {"cell": {"a": 4.018, "b": 11.967, "c": 6.932}, "sites": [["Pd", "2a", 0, 0, 0], ["Pd", "4d", 0, 0.1534, 0.304], ["Pd", "4d", 0, 0.3401, 0.527], ["Pd", "4d", 0, 0.3405, 0.0821], ["Pt", "2a", 0, 0, 0.6032], ["Pt", "2b", 0, 0.5, 0.8048], ["Ga", "4d", 0, 0.1882, 0.8036]], "relaxed_in": "r²SCAN", "starting_structure": "a calculated one from the Alexandria database"}, "values": {"sites": {"Pd1": {"Vzz_1e21_V_per_m2": -1.4, "asymmetry": 0.14, "isotope": "105Pd", "quadrupole_coupling_size_MHz": 22.3, "highest_NQR_line_MHz": 6.66}, "Pd2": {"Vzz_1e21_V_per_m2": -1.27, "asymmetry": 0.31, "isotope": "105Pd", "quadrupole_coupling_size_MHz": 20.2, "highest_NQR_line_MHz": 5.95}, "Pd3": {"Vzz_1e21_V_per_m2": -2.67, "asymmetry": 0.93, "isotope": "105Pd", "quadrupole_coupling_size_MHz": 42.6, "highest_NQR_line_MHz": 11.4}, "Pd4": {"Vzz_1e21_V_per_m2": 2.65, "asymmetry": 0.91, "isotope": "105Pd", "quadrupole_coupling_size_MHz": 42.3, "highest_NQR_line_MHz": 11.3}, "Pt1": {"Vzz_1e21_V_per_m2": -2.17, "asymmetry": 0.93, "Vzz_axis": "along b"}, "Pt2": {"Vzz_1e21_V_per_m2": -7.33, "asymmetry": 0.23, "Vzz_axis": "along b"}, "Ga": {"Vzz_1e21_V_per_m2": -2.27, "asymmetry": 0.58, "isotope": "69Ga", "quadrupole_coupling_size_MHz": 9.37, "highest_NQR_line_MHz": 4.94}}}, "ground_state": {"method": "r²SCAN", "program": "our DFT code", "energy_above_hull_meV_per_atom": 32, "magnetic_order": "none"}, "notes_on_the_results": {"notes": ["At Pt1, a coarser mesh of k-points changes the gradient by 10%.", "By Löwdin's projections in our DFT code, Pt1's d orbitals hold 9.07 electrons, and dxy + dx²−y² − (dxz + dyz)/2 − dz² is +0.04, with z along the axis of Vzz; Pt2's d orbitals hold 9.01 electrons, and dxy + dx²−y² − (dxz + dyz)/2 − dz² is −0.06, with z along the axis of Vzz. These counts move charge from anions to cations, so they compare only between sites with like neighbours, and to about 0.03 electron. A positive imbalance makes Vzz more positive, but uneven p orbitals, which aren't counted, often outweigh it.", "The gradient at Pd1, Pd2, Pd3, Pd4, Pt1 and Pt2 is what is left of large parts that cancel. In our repeats of gradients over 0.3 × 10²¹ V/m² that passed our other checks, our DFT code's and VASP's sizes differed by over a quarter at 3 of 36 sites of Pd.", "At Pd1, Pd2, Pd3, Pd4 and Ga, a coarser mesh of k-points may change the gradient by up to a quarter, or by 0.04 × 10²¹ V/m² where it is small.", "We haven't compared a gradient at Pt1 and Pt2 with measurement, so the known error doesn't cover it.", "Where the asymmetry is near 1, Vzz's sign and axis say little."]}, "run_times": {"this_property": ["Our DFT code, r²SCAN single point with electric field gradients (11 atoms, 1,152 k-points): 2.2 min on 4 vCPUs (Intel Xeon).", "Our DFT code, r²SCAN single point with electric field gradients on a coarser k-mesh as a check (11 atoms, 540 k-points): 45 s on 4 vCPUs (Intel Xeon).", "Our DFT code, r²SCAN single point (11 atoms, 540 k-points): 53 s on 4 vCPUs (AMD EPYC).", "Together these used 16 vCPU-minutes."]}}